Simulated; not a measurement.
{"formula": "La3PdGe3", "space_group": "Imm2", "property": "magnetic ground state among collinear orders", "method": {"name": "r²SCAN", "program": "dft", "known_error": "On metals with no moment on V to Ni or in an f shell in our tests, it told rightly whether a magnet has a net moment or is an antiferromagnet in 4 of 7, gave moments to 7 of 18 that have no magnetic order, and made weak magnets' moments several times too large. Its competing phases and elements may have used any of our builds. Put on one zero, their energies agreed within 0.13 meV per atom in nine of ten, but about one magnetic run in fifty ended in another state."}, "notes": ["The moments are spins alone, and a site's is that within a sphere whose radius is about 0.4 of its atom's shortest bond.", "A label such as La1 counts that element's sites, in the structure's order."], "caution": "Some of these results are doubtful; see the notes after them.", "structure": {"cell": {"a": 4.277, "b": 4.396, "c": 19.028}, "sites": [["La", "2a", 0, 0, 0], ["La", "2a", 0, 0, 0.3666], ["La", "2b", 0, 0.5, 0.6815], ["Pd", "2b", 0, 0.5, 0.1165], ["Ge", "2a", 0, 0, 0.5412], ["Ge", "2a", 0, 0, 0.8268], ["Ge", "2b", 0, 0.5, 0.2446]], "relaxed_in": "r²SCAN", "starting_structure": "a calculated one from the Alexandria database"}, "values": {"magnetic_order": "antiferromagnetic", "kind_of_order_is_decided_in_this_method": true, "net_moment_μB_per_formula_unit": 0.0, "site_moments_μB": {"La1": [0.11, -0.11], "La2": [0.14, -0.14], "La3": [0.01, -0.01], "Ge1": [0.02, -0.02]}, "list_of_orders": [{"order": "the ground state's order (spins opposed in all of the La1–La2 pairs at 6.98 Å)", "energy_meV_per_magnetic_atom": -3.3}, {"order": "parallel spins", "energy_meV_per_magnetic_atom": 0}]}, "ground_state": {"method": "r²SCAN", "program": "dft", "energy_above_hull_meV_per_atom": 42}, "notes_on_the_results": {"notes": ["By their coarse meshes of k-points, the list's energies can be several meV off.", "Spins are parallel out to 6.13 Å, and opposed in all of the La1–La2 pairs at 6.98 Å and in none at 7.24 Å. Each spin is spread over several atoms or lies between them. The spin density's absolute value adds up to 0.91 μB per formula unit, and the moments within atomic spheres, without their signs, to 0.29. The state that counts as parallel spins has a net moment of 0.78 μB per formula unit. DFT often gives a metal weak moments that the real one lacks, so this one's may not be real.", "This is the lowest state found from 14 collinear starts. The list's distances and energies, per magnetic atom, are from rougher runs with fewer k-points, on the structure relaxed from parallel spins. With the full k-points, and relaxed only where that promised a gain, this state lies 2.5 meV per magnetic atom below parallel spins. Relaxing this order promised next to no gain, so its structure is the one to which the parallel start relaxed. Most of the moment lies outside the spheres of the atoms that count as magnetic, so these energies aren't couplings between those atoms' spins. The list leaves out the starts that lost their opposed spins, or that were compared only on other k-points. On the structure relaxed from parallel spins, this order lies 2.5 meV per magnetic atom below them with the full k-points, and 2.4 below them with a finer mesh. The atoms that count as magnetic here are 2/3 of the La."]}}